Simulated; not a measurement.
{"formula": "Cu8Ga2Al", "space_group": "C2/m", "property": "phonon spectrum", "method": {"name": "harmonic phonons by finite displacements in r²SCAN", "program": "The DFT code for the forces and phonopy 4.13 for the interpolation, with our own scripts for the force constants and sums", "known_error": "In our tests on crystals that r²SCAN makes metals without moments, the entropy at 298 K was typically 2% from the measured one and at worst 13% too low (13 crystals), the highest optical frequency at Γ, without any longitudinal shift, typically 4% and at worst 14% (14), and the zone's boundary wasn't tested."}, "notes": ["The force constants are from frozen waves at 6 distinct wavevectors, on a superlattice that is at least 7 Å across.", "The electrons are smeared by 0.15 eV, which weakens any anomaly that comes from the Fermi surface.", "On a superlattice under 10 Å across the displacements may be off by 5% or more, since it has few of the long waves on which they rest.", "The sums over the modes are given whether or not the crystal survives to each temperature, and leave out anharmonicity, thermal expansion and the electrons' part.", "The k-points can move a metal's low modes far: in our tests a denser mesh raised one by half in one metal, and made a large imaginary one real in another.", "An instability that the Fermi surface causes between the calculated wavevectors could be missed, as could a weak one to a uniform strain.", "The Debye temperature is that of a Debye spectrum with the same mean frequency, and can lie far from the usual one, which rests on the sound waves.", "The dispersion's lines are in the reciprocal axes of the conventional cell, and run from Γ up to the wave that doubles the primitive cell. A point with * is interpolated, which is least sure for the lowest branches, and can make a real mode imaginary. On a superlattice under 10 Å across, a low mode with * can be off by half or more, as one was in our test of HfVGe.", "Wavevectors q are in the reciprocal axes of the conventional cell."], "values": {"has_imaginary_modes": false, "highest_frequency_cm-1": 305, "optical_frequencies_at_gamma_cm-1": [101, 107, 117, 120, 132, 136, 139, 140, 142, 146, 153, 154, 155, 158, 164, 177, 178, 183, 184, 187, 202, 202, 208, 217, 221, 222, 223, 281, 299, 304], "frequencies_at_zone_boundary_cm-1": {"q = (0, 0, 1/2)": [50, 58, 85, 85, 94, 98, 129, 132, 134, 138, 141, 145, 150, 151, 152, 155, 158, 159, 173, 178, 178, 195, 196, 196, 202, 204, 205, 214, 224, 228, 280, 297, 303], "q = (1, 0, 0)": [64, 67, 78, 79, 106, 120, 124, 128, 129, 132, 138, 139, 143, 144, 153, 157, 165, 169, 174, 174, 176, 176, 186, 196, 202, 209, 220, 220, 222, 224, 282, 298, 304], "q = (1, 0, 1/2)": [81, 91, 93, 94, 97, 102, 118, 121, 124, 138, 138, 147, 148, 153, 157, 165, 168, 170, 174, 175, 178, 180, 187, 187, 200, 204, 214, 217, 228, 229, 280, 298, 305], "q = (1/2, 1/2, 1/2)": [90, 100, 108, 110, 110, 112, 116, 118, 120, 121, 123, 128, 130, 134, 134, 143, 147, 154, 156, 167, 191, 191, 198, 203, 215, 216, 220, 226, 227, 235, 293, 296, 304], "q = (1/2, 1/2, 0)": [96, 104, 108, 111, 115, 115, 122, 122, 124, 126, 128, 132, 133, 141, 143, 145, 150, 157, 160, 165, 170, 184, 191, 204, 209, 214, 217, 230, 236, 238, 292, 300, 303]}, "dispersion_cm-1": {"(ζ, 0, 0)": {"ζ = 0": [0, 0, 0, 101, 107, 117, 120, 132, 136, 139, 140, 142, 146, 153, 154, 155, 158, 164, 177, 178, 183, 184, 187, 202, 202, 208, 217, 221, 221, 223, 281, 299, 304], "ζ = 1/2*": [34, 41, 61, 94, 109, 109, 116, 129, 137, 138, 140, 143, 146, 153, 154, 159, 162, 165, 168, 176, 177, 180, 190, 196, 202, 211, 219, 220, 221, 223, 281, 298, 304], "ζ = 1": [64, 67, 78, 79, 106, 120, 124, 128, 129, 132, 138, 139, 143, 144, 153, 157, 165, 169, 174, 174, 176, 176, 186, 196, 202, 209, 220, 220, 222, 224, 282, 298, 304]}, "(0, ζ, 0)": {"ζ = 0": [0, 0, 0, 101, 107, 117, 120, 132, 136, 139, 140, 142, 146, 153, 154, 155, 158, 164, 177, 178, 183, 184, 187, 202, 202, 208, 217, 221, 221, 223, 281, 299, 304], "ζ = 1/2*": [95, 104, 110, 112, 114, 115, 120, 121, 125, 126, 130, 131, 133, 136, 145, 146, 151, 152, 163, 170, 174, 181, 185, 204, 208, 216, 222, 229, 232, 240, 292, 300, 303], "ζ = 1": [64, 67, 78, 79, 106, 120, 124, 128, 129, 132, 138, 139, 143, 144, 153, 157, 165, 169, 174, 174, 176, 176, 186, 196, 202, 209, 220, 220, 222, 224, 282, 298, 304]}, "(0, 0, ζ)": {"ζ = 0": [0, 0, 0, 101, 107, 117, 120, 132, 136, 139, 140, 142, 146, 153, 154, 155, 158, 164, 177, 178, 183, 184, 187, 202, 202, 208, 217, 221, 221, 223, 281, 299, 304], "ζ = 1/4*": [28, 46, 76, 80, 99, 115, 116, 122, 131, 140, 141, 144, 144, 154, 157, 160, 161, 171, 172, 180, 181, 185, 187, 199, 204, 205, 210, 218, 223, 227, 281, 298, 304], "ζ = 1/2": [50, 58, 85, 85, 94, 98, 129, 132, 134, 138, 141, 145, 150, 151, 152, 155, 158, 159, 173, 178, 178, 195, 196, 196, 202, 204, 205, 214, 224, 228, 280, 297, 303]}}, "density_of_states": {"bin_width_cm-1": 20, "percent_of_modes": [0, 0, 1, 3, 5, 11, 16, 16, 11, 8, 10, 9, 0, 0, 6, 3]}, "mean_frequency_cm-1": 168, "mean_frequency_by_element_cm-1": {"Cu": 157, "Ga": 159, "Al": 270}, "debye_temperature_of_the_mean_frequency_K": 321, "widest_gap_cm-1": 40, "branch_groups": [{"branches": 30, "range_cm-1": [0, 240], "kinetic_energy_percent": {"Cu": 78, "Ga": 20}}, {"branches": 3, "range_cm-1": [280, 305], "kinetic_energy_percent": {"Al": 82, "Cu": 17}}], "zero_point_energy_meV_per_atom": 31.2, "vibrational_free_energy_meV_per_atom": {"50 K": 31, "100 K": 28, "200 K": 10, "298 K": -19, "600 K": -151, "1000 K": -384}, "vibrational_entropy_J_per_K_mol_atoms": {"50 K": 2.5, "100 K": 10.2, "200 K": 23.6, "298 K": 32.7, "600 K": 49.5, "1000 K": 62.2}, "isochoric_heat_capacity_J_per_K_mol_atoms": {"50 K": 6.4, "100 K": 15.8, "200 K": 21.9, "298 K": 23.5, "600 K": 24.6, "1000 K": 24.8}, "isochoric_specific_heat_at_298_K_J_per_g_K": 0.383, "mean_on_site_force_constant_N_per_m": {"Cu": 101, "Ga": 114, "Al": 122}, "rms_displacement_along_one_axis_at_298_K_Å": {"Cu": 0.085, "Ga": 0.083, "Al": 0.082}, "rms_displacement_along_one_axis_at_0_K_Å": {"Cu": 0.044, "Ga": 0.042, "Al": 0.051}, "rms_displacement_by_axis_at_298_K_Å": {"Cu": {"a": 0.087, "b": 0.083, "c": 0.085}, "Ga": {"a": 0.085, "b": 0.081, "c": 0.082}, "Al": {"a": 0.081, "b": 0.082, "c": 0.082}}}, "structure": {"cell": {"a": 13.155, "b": 3.671, "c": 5.804, "beta": 106.41}, "sites": [["Cu", "4i", 0.0902, 0, 0.4535], ["Cu", "4i", 0.1794, 0, 0.9147], ["Cu", "4i", 0.3623, 0, 0.8123], ["Cu", "4i", 0.4566, 0, 0.2718], ["Ga", "4i", 0.2784, 0, 0.3505], ["Al", "2a", 0, 0, 0]], "relaxed_in": "r²SCAN", "starting_structure": "a calculated one from the Alexandria database"}, "ground_state": {"method": "r²SCAN", "program": "dft", "energy_above_hull_meV_per_atom": 22, "magnetic_order": "none"}, "notes_on_the_results": {"notes": ["The zone's boundary is listed only where a wave doubles the cell. The softest mode there has 80% of its kinetic energy on Cu and 13% on Ga, and moves the atoms mostly along a."]}, "run_times": {"this_property": ["r²SCAN single point, 98 runs: from 25 s (11 atoms, 512 k-points) to 8.3 min (22 atoms, 256 k-points) on 16 vCPUs (Intel Xeon), summing to 3.6 h.", "phonopy, phonon spectrum and thermal properties from given force constants (11 atoms): 3 s on 4 vCPUs (AMD EPYC).", "phonopy, phonon density of states from given force constants (11 atoms): 2 s on 4 vCPUs (AMD EPYC).", "phonopy, phonon dispersion from given force constants (11 atoms): 2 s on 4 vCPUs (AMD EPYC).", "Together these used 58 vCPU-hours."]}}